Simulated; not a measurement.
{"formula": "Tl4OTe", "space_group": "P2_1/m", "property": "electric field gradients and quadrupole couplings", "method": {"name": "r²SCAN+rVV10", "program": "dft", "known_error": "In our tests on 74 crystals, 83 quadrupole couplings of various elements lay typically 10% from the measured ones, and within 25% four times in five, though small ones can be far off."}, "notes": ["The gradients are for atoms at rest. Vzz is the tensor's principal value of largest size. A coupling is the size of eQVzz/h, for the isotope's tabulated quadrupole moment Q (Stone, IAEA, INDC(NDS)-0833, 2021). A site's number counts its element's sites in the structure's order.", "Spin–orbit coupling is left out, which can move the gradients at and beside Tl and Te. In our tests it moved some heavy elements' by next to nothing, and Bi's in Bi₂Se₃ by over half.", "We haven't compared a gradient at Tl1, Tl2 and Tl3 with measurement, so the known error doesn't cover it."], "caution": "Some of these results are doubtful; see the notes after them.", "values": {"sites": {"Tl1": {"Vzz_1e21_V_per_m2": -33.4, "asymmetry": 0.19}, "Tl2": {"Vzz_1e21_V_per_m2": 39.1, "asymmetry": 0.98}, "Tl3": {"Vzz_1e21_V_per_m2": -25.1, "asymmetry": 0.33}, "O": {"Vzz_1e21_V_per_m2": -0.58, "asymmetry": 0.87, "Vzz_axis": "along b", "isotope": "17O", "quadrupole_coupling_size_MHz": 0.356, "highest_NQR_line_MHz": 0.096}, "Te": {"Vzz_1e21_V_per_m2": -6.06, "asymmetry": 0.57}}}, "structure": {"cell": {"a": 6.835, "b": 7.1, "c": 7.544, "beta": 98.4}, "sites": [["Tl", "2e", 0.1135, 0.25, 0.1709], ["Tl", "2e", 0.5693, 0.25, 0.9496], ["Tl", "4f", 0.2924, 0.0021, 0.6056], ["O", "2e", 0.7827, 0.25, 0.2126], ["Te", "2e", 0.9306, 0.25, 0.7358]], "relaxed_in": "r²SCAN+rVV10", "starting_structure": "a calculated one from the Alexandria database"}, "ground_state": {"method": "r²SCAN+rVV10", "program": "dft", "energy_above_hull_meV_per_atom": 69, "magnetic_order": "none"}, "notes_on_the_results": {"notes": ["By Löwdin's projections, O's p orbital along the axis of Vzz holds 1.65 electrons, and the two across it 1.63 each on average. These counts move charge from anions to cations, so they compare only between sites with like neighbours, and to about 0.03 electron. In our tests an imbalance of under 0.2 electron followed the gradient poorly.", "At Tl1, Tl2, Tl3 and Te, a coarser mesh of k-points may change the gradient by up to a quarter, or by 0.04 × 10²¹ V/m² where it is small.", "Where the asymmetry is near 1, Vzz's sign and axis say little.", "The remaining notes are on the crystal's structure and ground state.", "The ground state's bands, in r²SCAN+rVV10, touch or overlap only slightly, and that functional can close a real gap."]}, "run_times": {"this_property": ["r²SCAN+rVV10 single point with electric field gradients, 2 runs (12 atoms): 35 s (280 k-points) and 47 s (504 k-points) on 16 vCPUs (Intel Xeon).", "r²SCAN+rVV10 single point (12 atoms, 280 k-points): 25 s on 16 vCPUs (Intel Xeon).", "Together these used 29 vCPU-minutes."]}}